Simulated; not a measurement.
{"formula": "SiSeS", "space_group": "P2_1/c", "property": "Seebeck coefficient against doping and temperature", "of": {"carriers": "electrons"}, "method": {"name": "Boltzmann equation at a constant relaxation time, on HSE06's bands with spin–orbit coupling, as our own script fitted them to its levels and r²SCAN's", "program": "The DFT code and BoltzTraP2 26.3.1", "known_error": "In our only tests with gaps over 1 eV in r²SCAN, on three oxides and TiCoSb, whose gaps reach 2.2 eV, it fell short of all 14 measured coefficients, typically by a third."}, "notes": ["BoltzTraP2 interpolated the bands from 467 k-points that symmetry leaves distinct, and misses further points near the edges by about 2 meV.", "Each mass is that of one parabolic band with as many electrons and the same conductivity or Seebeck coefficient.", "The values without an axis are for grains of all orientations side by side. In so low a symmetry the axes are the conductivity's principal ones, which are found anew at each doping and temperature.", "While one sign of carrier conducts, the coefficient depends on how the relaxation time changes with energy, and not on its length. The second set of values has scattering in proportion to the density of states, which in doped crystals missed measurements by more, nearly always falling short, and sometimes had the wrong sign.", "The highest power factor is sought among the dopings of 10¹⁷ to 10²¹ per cm³ that give the coefficient the carriers' own sign, and leave the Fermi level within 0.5 eV of the gap.", "Doping only moves the Fermi level in the static crystal's bands, which is crude at 10²¹ per cm³. Phonon drag and polarons are left out, and whether the crystal can be so doped or so heated isn't calculated.", "The remaining notes are on the crystal's structure and ground state.", "The gap in r²SCAN+rVV10 is typically 20 to 30% too narrow, by our tests."], "structure": {"cell": {"a": 6.657, "b": 7.685, "c": 6.173, "beta": 108.12}, "sites": [["Si", "4e", 0.1267, 0.1316, 0.1242], ["Se", "4e", 0.2684, 0.129, 0.5122], ["S", "4e", 0.2099, 0.6148, 0.5143]], "relaxed_in": "r²SCAN+rVV10", "starting_structure": "a calculated one, made by putting other elements into a structure from the Materials Project or the Crystallography Open Database and relaxing it with the learned potential PET-OMat"}, "values": {"net_doping_per_cm3": [1e+18, 1e+19, 1e+20, 1e+21], "seebeck_coefficient_microvolt_per_K": {"300 K": [-623, -426, -233, -71], "600 K": [-702, -504, -306, -119], "900 K": [-742, -544, -346, -153]}, "seebeck_coefficient_with_scattering_by_density_of_states_microvolt_per_K": {"300 K": [-563, -366, -185, -58], "600 K": [-662, -464, -270, -99], "900 K": [-710, -512, -315, -129]}, "seebeck_coefficient_by_axis_microvolt_per_K": {"best conducting": {"300 K": [-632, -434, -241, -74], "600 K": [-708, -509, -312, -120], "900 K": [-744, -545, -347, -151]}, "second": {"300 K": [-624, -426, -233, -72], "600 K": [-704, -506, -309, -124], "900 K": [-747, -549, -351, -159]}, "third": {"300 K": [-602, -405, -212, -54], "600 K": [-678, -480, -284, -104], "900 K": [-726, -527, -330, -146]}}, "conductivity_over_relaxation_time_1e18_per_ohm_m_s": {"300 K": [0.034, 0.34, 3.4, 33], "600 K": [0.033, 0.33, 3.3, 31], "900 K": [0.031, 0.31, 3.1, 29]}, "conductivity_over_relaxation_time_by_axis_1e18_per_ohm_m_s": {"best conducting": {"300 K": [0.045, 0.45, 4.6, 49], "600 K": [0.047, 0.47, 4.7, 46], "900 K": [0.045, 0.45, 4.5, 43]}, "second": {"300 K": [0.038, 0.38, 3.8, 37], "600 K": [0.037, 0.37, 3.7, 36], "900 K": [0.036, 0.36, 3.5, 34]}, "third": {"300 K": [0.019, 0.18, 1.8, 13], "600 K": [0.015, 0.15, 1.5, 12], "900 K": [0.013, 0.13, 1.3, 11]}}, "fermi_level_above_the_conduction_band_bottom_eV": {"300 K": [-0.12, -0.06, 0.01, 0.13], "600 K": [-0.29, -0.17, -0.05, 0.12], "900 K": [-0.49, -0.31, -0.12, 0.1]}, "conductivity_mass_in_electron_masses": {"300 K": [0.84, 0.84, 0.83, 0.86], "600 K": [0.86, 0.86, 0.86, 0.91], "900 K": [0.91, 0.91, 0.91, 0.96]}, "seebeck_mass_in_electron_masses": {"300 K": [2.7, 2.7, 2.7, 2.4], "600 K": [2.5, 2.5, 2.5, 2.2], "900 K": [2.3, 2.3, 2.3, 2.1]}, "highest_power_factor_over_relaxation_time_1e10_W_per_m_K2_s": {"300 K": 23, "600 K": 48, "900 K": 70}, "doping_at_that_power_factor_per_cm3": {"300 K": 3e+20, "600 K": 6e+20, "900 K": 8e+20}, "seebeck_coefficient_at_that_power_factor_microvolt_per_K": {"300 K": -142, "600 K": -164, "900 K": -172}, "gap_of_these_bands_eV": 3.68}, "ground_state": {"method": "r²SCAN+rVV10", "program": "dft", "energy_above_hull_meV_per_atom": 5, "magnetic_order": "none"}, "notes_on_the_results": {"notes": ["The bands are r²SCAN's, corrected by a fit to HSE06's own levels at 39 k-points. Near the edges the fit misses a point that is left out of it by about 3 meV, on average.", "The bands have a gap of 3.68 eV, against a gap of 3.10 eV in r²SCAN with spin–orbit coupling.", "Within 0.3 eV of their bottom, the conduction bands have minima at a point near k = (0.38, 0, −0.48) (2 valleys), at Γ (one valley, 0.01 eV higher), at the zone-boundary point k = (0.5, 0, −0.5) (one valley, 0.03 eV higher) and at the zone-boundary point k = (0.5, 0, −0.5) (one valley, shared by 2 bands, 0.26 eV higher). Here k is in the reciprocal axes of the conventional cell. Valleys with a barrier of under 15 meV between them count as one."]}, "run_times": {"this_property": ["r²SCAN single point, 2 runs (12 atoms): 4 s (36 k-points) and 11 s (144 k-points) on 4 vCPUs (AMD EPYC).", "r²SCAN single point with band energies (12 atoms, 36 k-points, bands at 99 k-points): 10 s on 16 vCPUs (Intel Xeon).", "r²SCAN single point with band energies, 2 runs (12 atoms, 36 k-points): 9 s (bands at 15 k-points) and 15 s (bands at 47 k-points) on 4 vCPUs.", "r²SCAN+SOC single point with band energies, 8 runs (12 atoms, 36 k-points): from 6 s (bands at 3 k-points) to 44 s (bands at 121 k-points) on 16 vCPUs (AMD EPYC), summing to 3.7 min.", "Gaussian-process model of a hybrid's correction to the bands, 3 runs: 3 s each on 4 vCPUs (AMD EPYC), summing to 9 s.", "HSE06+SOC single point with band energies, 2 runs (12 atoms, 20 k-points, light settings): 67 s (bands at 12 k-points) and 2.1 min (bands at 18 k-points) on 16 vCPUs (AMD EPYC).", "BoltzTraP2, band interpolation and Boltzmann transport (12 atoms, 12 bands, 467 irreducible k-points): 6 s on 4 vCPUs (AMD EPYC).", "BoltzTraP2, band interpolation and search for valleys (12 atoms, 12 bands, 467 irreducible k-points): 4 s on 4 vCPUs (AMD EPYC).", "Together these used 1.9 vCPU-hours."]}}